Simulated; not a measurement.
{"subject": "A step of wet etching: the Ge–Ge bond of GeH(GeH₃)₂–GeH₃, attacked in water by peracetic acid with HF, as an oxidant, with 3 further water molecules", "context": "The cluster is a free molecule that stands for one site of germanium, with no lattice to hold it. The etchant is met in mixtures of HF, H₂O₂ and acetic acid. Clusters and etchants are crossed systematically, so this needn't be a workable etch, and one step's rate isn't a film's etch rate.", "cluster_smiles": "[GeH3][GeH:1]([GeH3])[GeH3:2]", "etchant_smiles": "[OH:3][O:4]C(C)=O.F", "numbered_atoms": "1 is the centre, 2 leaves it, and 3 or an atom like it attacks, and parts from 4. Protons on N, O, S and halogens are free to move, so the names are of the starting forms.", "total_charge": 0, "method": {"search": "A learned potential (OrbMol-v2), with a correction for the solvent that we fitted to DFT, searched at random for the complexes, intermediates and saddles, with protons passing directly or by way of the other molecules. It kept only paths on which the named etchant breaks the named bond, though a water may bind the centre too, and which leave the cluster's other bonds whole. So an attack by another of the molecules, on another bond or on a capping group may be faster. Most of that search ran on a quicker network that we taught to copy the potential, which then refined the lowest. A further search sought only a 1,2-shift, in which the oxidant's O binds one end of the bond, and the other end moves on to it as the oxidant splits. All structures are closed shells, so no path by way of radicals, or of the solid's own electrons and holes, was searched.", "structures_and_vibrations": "B3LYP-D4 in PySCF, in a C-PCM continuum of water with SMD's radii (but at least 2 Å for metals), then converged the lowest candidates, followed each saddle downhill to both its ends by relaxations in short steps, and gave the vibrations, by differences of its forces. Its basis is def2-SVP on H to F, and def2-TZVP on heavier atoms without the main groups' f functions, with diffuse functions on N, chalcogens and halogens. Every structure, vibration and energy here is from DFT or beyond. ", "energies": "Final energies are single points by PySCF, in the def2-TZVPD basis with density fitting, in SMD's continuum of water at 25 °C, with SMD18's radii for Br and I and at least 2 Å for each metal. Elements past Kr have def2's scalar-relativistic core potentials, and there is no other relativity, no spin–orbit coupling and no counterpoise correction. The second continuum is C-PCM, with 1.2 times the van der Waals radii (1.32 Å for H, and at least 2.4 Å for metals) and no surface tensions. The values in a vacuum are on the same structures. There most ions with two or more negative charges don't bind their last electrons, which only the basis holds in. CCSD(T) is a composite estimate of its basis limit in a vacuum, with ωB97M-V's solvation energy added: Hartree–Fock in quadruple zeta, MP2's correlation extrapolated from triple and quadruple zeta (both by PySCF), and Psi4's DLPNO-CCSD(T) less its local MP2 in triple zeta, with its normal cut-offs, but for a tight one on pairs and looser ones on triples. The bases are jun-cc-pV(n+d)Z for H, B to F and Al to Cl, cc-pwCVnZ for the d block, and aug-cc-pwCVnZ less its highest diffuse shell for the heavier p block, with core potentials from Cu on. The d block's outer cores and the heavier p block's d shells are correlated, and other cores are frozen. On 14 small reactions of ours, the local approximation was 0.014 eV (0.6% of their mean size) from canonical CCSD(T) on average, and at most 0.04 eV (3%), and bound every complex a little too weakly.", "charges_and_bond_orders": "Charges, Wiberg's bond orders (both in intrinsic atomic orbitals) and frontier levels are ωB97M-V's in SMD. Atoms are numbered by their lines in that point's own structure, and angles are in degrees.", "free_energies": "A free energy adds to each method's energy the zero-point and thermal terms of a rigid rotor and harmonic oscillator, with Grimme's free-rotor entropy for soft modes, at 1 mol/L. Each state is the lowest arrangement that was found for it, with no symmetry number or entropy of conformers, so values are for one bond. Changes of conformer and of hydrogen bonds, the moves of protons away from an intermediate's centre or within the reactants' and products' complexes, and a metal's uptake of water are all taken to be fast.", "barriers_and_rates": "The barrier is the largest rise in free energy along the path, from the separate reactants, their complex, or any intermediate that is reached before that rise's top. B3LYP-D4, with estimated thermal terms, judges which minima off the path are so reached. But where such a minimum seemed deep enough to raise the barrier, and its way in lay within about 30 kJ/mol of that top, ωB97M-V at 25 °C settles it for all methods. Every method's barrier is along the path that is lowest by ωB97M-V, which needn't be its own lowest. Rates are Eyring's, with no tunnelling or recrossing. The continuum is that of pure water at 25 °C at every temperature, which is a rough stand-in for a hot or concentrated bath, and its own entropy is counted in the energy. Bringing molecules together costs a gas's entropy here, so a barrier from the separate reactants probably grows too fast with temperature, by roughly 15 kJ/mol in 100 K, and these rates give no reliable activation energy."}, "known_errors": "These calculations missed their check against measurements, in every method. On 31 measured rates of molecules in water, ωB97M-V's barriers are 13 kJ/mol (17%) off on average, which is over a hundredfold in rate. It orders 49 of 53 clearly different pairs of molecules' rates rightly, but its differences are about as far off as the measured ones are large. Against 19 etch rates of Si, Ge and their compounds, each taken as one site's barrier, it's 27 kJ/mol (30%) off, and orders only 16 of 21 clear pairs rightly, so it doesn't predict selectivities. Its 22 activation energies are 30 kJ/mol (51%) too low on average. No molecule tested an oxidation, fluoride's attack on Si, or any bond of Si or Ge but Si–O, and nothing tested HfO₂, ZrO₂, a low-k film or any III–V compound but AlN. For bonds of Ge, ωB97M-V rightly makes SiGe slower than Si in TMAH, but with a barrier 40 kJ/mol (46%) too high. That of Ge in H₂O₂ is 57 (83%) too high, which wrongly makes it slower than Si there, though it really etches far faster. In our oxidations by peroxides, ωB97M-V is on average 14 kJ/mol (about 12% of the barrier) above CCSD(T) at 100 highest saddles whose O–O is over 1.7 Å, by up to 49, but on average level with it at 292 shorter ones. So a barrier with a long O–O is probably too high, and its choice between two mechanisms with unlike O–O lengths is unreliable. The products' complex is the lowest oxidised form that was found, which may lie further steps beyond the last saddle. In our own tests, three new searches in place of the one, with an earlier and less thorough way of following them up, moved 102 barriers by 4 kJ/mol (6%) on average, 13 of them by over 10, and by at most 26. Converging and vibrating the structures again in a triple-zeta basis on every atom moved 21 smaller cases' barriers by 1.2 kJ/mol (1.4%) on average, and by at most 4. The forces leave out the grid's response. Adding it, on a finer grid, moved 34 structures' free energies by 0.3 kJ/mol on average (0.4% of a typical barrier), and by at most 3.", "separate_reactants": {"about": "The zero of every level is the cluster alone at 1 mol/L, and the etchant together with its waters at 1 mol/L, each in the continuum. That leaves out the coming together of C₂H₄O₃ and HF from a dilute bath, whose free energy is +7 kJ/mol by ωB97M-V at 1 mol/L, from three waters round each.", "cluster": {"centre": "Ge2", "centre's_charge": 0.02, "centre's_neighbours": [{"atoms": "Ge2–Ge4", "group": "GeH₃, which leaves", "length_ang": 2.438, "bond_order": 0.99, "charge": 0.28}, {"atoms": "Ge2–Ge1", "group": "GeH₃", "length_ang": 2.437, "bond_order": 0.99, "charge": 0.28, "angle_from_the_leaving_atom": 110}, {"atoms": "Ge2–Ge3", "group": "GeH₃", "length_ang": 2.438, "bond_order": 0.99, "charge": 0.28, "angle_from_the_leaving_atom": 110}, {"atoms": "Ge2–H8", "group": "H", "length_ang": 1.548, "bond_order": 0.96, "charge": -0.07, "angle_from_the_leaving_atom": 109}], "highest_filled_eV": -9.278, "lowest_empty_eV": 1.232}, "etchant_with_its_waters": {"molecules": "C₂H₄O₃ + HF + 3 H₂O", "highest_filled_eV": -11.069}}, "mechanism": "oxidation in one step", "lowest_path_found": [{"point": "the reactants' complex", "molecules": "C₂H₄O₃ + Ge₄H₁₀ + HF + 3 H₂O", "free_energy_at_25_C_kJ_per_mol": {"ωB97M-V": 15.7, "PBE0-D3(BJ)": 13.9, "r²SCAN-D4": 19.3, "LC-ωPBE-D3(BJ)": 9.9, "ωB97M-V in C-PCM": 37.2}, "energy_without_thermal_terms_by_ωB97M-V_kJ_per_mol": -37.4, "centre": "Ge2", "centre's_charge": 0.01, "centre's_neighbours": [{"atoms": "Ge2–Ge4", "group": "GeH₃, which leaves", "length_ang": 2.435, "bond_order": 0.99, "charge": 0.28}, {"atoms": "Ge2–Ge1", "group": "GeH₃", "length_ang": 2.436, "bond_order": 0.99, "charge": 0.28, "angle_from_the_leaving_atom": 110}, {"atoms": "Ge2–Ge3", "group": "GeH₃", "length_ang": 2.436, "bond_order": 0.99, "charge": 0.28, "angle_from_the_leaving_atom": 111}, {"atoms": "Ge2–H17", "group": "H", "length_ang": 1.538, "bond_order": 0.96, "charge": -0.07, "angle_from_the_leaving_atom": 108}]}, {"point": "saddle 1", "what": "Between the two ends of its descents, Ge2–O5 forms, Ge4–O5 forms, Ge2–Ge4 breaks, O5–O6 breaks and H32 moves from O5 to O12.", "unstable_mode_per_cm": "508i", "that_mode_mostly_changes": ["O5–O6", "Ge2–O5", "Ge4–O5"], "free_energy_at_25_C_kJ_per_mol": {"ωB97M-V": 146.5, "PBE0-D3(BJ)": 126.9, "r²SCAN-D4": 95.1, "LC-ωPBE-D3(BJ)": 169.0, "ωB97M-V in C-PCM": 159.6}, "energy_without_thermal_terms_by_ωB97M-V_kJ_per_mol": 101.6, "centre": "Ge2", "centre's_charge": 0.1, "centre's_neighbours": [{"atoms": "Ge2–Ge4", "group": "GeH₃(O), which leaves", "length_ang": 2.573, "bond_order": 0.75, "charge": 0.36}, {"atoms": "Ge2–Ge1", "group": "GeH₃", "length_ang": 2.44, "bond_order": 0.98, "charge": 0.3, "angle_from_the_leaving_atom": 132}, {"atoms": "Ge2–Ge3", "group": "GeH₃", "length_ang": 2.473, "bond_order": 0.92, "charge": 0.26, "angle_from_the_leaving_atom": 95}, {"atoms": "Ge2–O5", "group": "OH(Ge)(O)", "length_ang": 2.414, "bond_order": 0.21, "charge": -0.41, "hydrogen_bonds_accepted": 0, "angle_from_the_leaving_atom": 60}, {"atoms": "Ge2–H17", "group": "H", "length_ang": 1.544, "bond_order": 0.96, "charge": -0.06, "angle_from_the_leaving_atom": 105}], "other_changing_bonds": [{"atoms": "Ge4–O5", "length_ang": 2.502, "bond_order": 0.18}, {"atoms": "O5–O6", "length_ang": 1.743, "bond_order": 0.64}, {"atoms": "O5–H32", "length_ang": 1.029, "bond_order": 0.65}, {"atoms": "O12–H32", "length_ang": 1.568, "bond_order": 0.18}]}, {"point": "the products' complex", "molecules": "Ge₄H₁₀O + C₂H₄O₂ + HF + 3 H₂O", "free_energy_at_25_C_kJ_per_mol": {"ωB97M-V": -329.8, "PBE0-D3(BJ)": -319.5, "r²SCAN-D4": -320.5, "LC-ωPBE-D3(BJ)": -334.5, "ωB97M-V in C-PCM": -317.1}, "energy_without_thermal_terms_by_ωB97M-V_kJ_per_mol": -390.6, "centre": "Ge2", "centre's_charge": 0.54, "centre's_neighbours": [{"atoms": "Ge2–Ge4", "group": "GeH₃(O), which leaves", "length_ang": 3.258, "bond_order": 0, "charge": 0.8}, {"atoms": "Ge2–Ge1", "group": "GeH₃", "length_ang": 2.442, "bond_order": 0.96, "charge": 0.27}, {"atoms": "Ge2–Ge3", "group": "GeH₃", "length_ang": 2.443, "bond_order": 0.96, "charge": 0.27}, {"atoms": "Ge2–O5", "group": "O(Ge)", "length_ang": 1.855, "bond_order": 0.69, "charge": -0.88, "hydrogen_bonds_accepted": 2}, {"atoms": "Ge2–H17", "group": "H", "length_ang": 1.54, "bond_order": 0.94, "charge": -0.08}]}], "barrier": {"at_25_C_kJ_per_mol": {"ωB97M-V": 146.5, "PBE0-D3(BJ)": 126.9, "r²SCAN-D4": 95.1, "LC-ωPBE-D3(BJ)": 169.0, "ωB97M-V in C-PCM": 159.6}, "range_over_the_methods_kJ_per_mol": 73.9, "that_range_as_percent_of_ωB97M-V's_barrier": 50, "by_ωB97M-V_it_runs": "from the separate reactants to saddle 1", "its_parts_by_ωB97M-V_kJ_per_mol": {"energy_in_a_vacuum": 132.9, "the_continuum": -31.3, "zero_point_energy": -3.4, "thermal_enthalpy": 6.9, "minus_T_times_entropy": 41.4}, "the_same_rise_by_the_structures'_B3LYP-D4_kJ_per_mol": 116.1}, "rates": [{"celsius": 25, "barrier_by_ωB97M-V_kJ_per_mol": 146.5, "log10_of_the_rate_per_second_with_1_mol_per_L_of_etchant_with_its_parts_together": {"ωB97M-V": -12.9, "PBE0-D3(BJ)": -9.4, "r²SCAN-D4": -3.9, "LC-ωPBE-D3(BJ)": -16.8, "ωB97M-V in C-PCM": -15.2}}, {"celsius": 80, "barrier_by_ωB97M-V_kJ_per_mol": 154.9, "log10_of_the_rate_per_second_with_1_mol_per_L_of_etchant_with_its_parts_together": {"ωB97M-V": -10.1, "PBE0-D3(BJ)": -7.1, "r²SCAN-D4": -2.4, "LC-ωPBE-D3(BJ)": -13.4, "ωB97M-V in C-PCM": -12.0}}], "rival_saddles": [{"between_the_same_states_as": "saddle 1", "point": "saddle 2", "what": "Between the two ends of its descents, Ge2–O5 forms, Ge4–O5 forms, Ge2–Ge4 breaks, O5–O6 breaks and H29 moves from F10 to O11.", "unstable_mode_per_cm": "511i", "that_mode_mostly_changes": ["O5–O6", "Ge2–O5", "Ge4–O5"], "free_energy_at_25_C_kJ_per_mol": {"ωB97M-V": 148.8, "PBE0-D3(BJ)": 124.9, "r²SCAN-D4": 90.6, "LC-ωPBE-D3(BJ)": 172.5, "ωB97M-V in C-PCM": 163.3}, "energy_without_thermal_terms_by_ωB97M-V_kJ_per_mol": 99.3, "centre": "Ge2", "centre's_charge": 0.11, "centre's_neighbours": [{"atoms": "Ge2–Ge4", "group": "GeH₃(O), which leaves", "length_ang": 2.589, "bond_order": 0.72, "charge": 0.38}, {"atoms": "Ge2–Ge1", "group": "GeH₃", "length_ang": 2.435, "bond_order": 0.99, "charge": 0.28, "angle_from_the_leaving_atom": 111}, {"atoms": "Ge2–Ge3", "group": "GeH₃", "length_ang": 2.467, "bond_order": 0.92, "charge": 0.27, "angle_from_the_leaving_atom": 96}, {"atoms": "Ge2–O5", "group": "OH(Ge)(O)", "length_ang": 2.43, "bond_order": 0.21, "charge": -0.41, "hydrogen_bonds_accepted": 0, "angle_from_the_leaving_atom": 58}, {"atoms": "Ge2–H17", "group": "H", "length_ang": 1.542, "bond_order": 0.96, "charge": -0.06, "angle_from_the_leaving_atom": 119}], "other_changing_bonds": [{"atoms": "Ge4–O5", "length_ang": 2.43, "bond_order": 0.21}, {"atoms": "O5–O6", "length_ang": 1.755, "bond_order": 0.63}, {"atoms": "F10–H29", "length_ang": 1.05, "bond_order": 0.51}, {"atoms": "O11–H29", "length_ang": 1.336, "bond_order": 0.32}]}], "net_reaction": {"about": "That bond's reaction with the neutral reagent, between separate molecules in the continuum with no explicit water, each at 1 mol/L but for water, which is pure. The path's own products may differ from these, as by taking up water. Against eight measured equilibria, ωB97M-V's net reactions are 28 kJ/mol (109%) too favourable for the four in which HF replaces a borate's OH, and 6 (47%) off on average for the rest.", "smiles": "CC(=O)OO + [GeH3][GeH]([GeH3])[GeH3] >> CC(=O)O + [GeH3][O][GeH]([GeH3])[GeH3]", "free_energy_at_25_C_kJ_per_mol": {"ωB97M-V": -338.7, "PBE0-D3(BJ)": -320.1, "r²SCAN-D4": -322.8, "LC-ωPBE-D3(BJ)": -337.6, "CCSD(T)": -341.5, "ωB97M-V in C-PCM": -329.8}, "energy_without_thermal_terms_by_ωB97M-V_kJ_per_mol": -343.2}, "starts_in_the_search": 13726, "doubts": ["Some of these results are doubtful; see the notes after them."], "series": ["Ge–GeH₃, with H or GeH₃ on the centre, in which what changes is the number of GeH₃ groups on the centre", "GeH–GeH₃, with SiH₃ or GeH₃ on the centre, in which what changes is the number of GeH₃ groups on the centre", "MH with three M′H₃ groups, one of which leaves, in which what changes is the elements M and M′", "GeH(GeH₃)₂–GeH₃ with each etchant"], "structures_ang": {"the separate cluster": ["Ge -1.952 -0.707 1.010", "Ge -0.328 0.468 -0.377", "Ge 1.312 1.591 1.034", "Ge 0.790 -1.099 -1.873", "H -2.678 0.264 1.966", "H -1.239 -1.776 1.866", "H -3.017 -1.417 0.147", "H -1.069 1.530 -1.226", "H 0.633 2.601 1.985", "H 2.067 0.556 1.895", "H 2.350 2.356 0.183", "H 1.827 -0.380 -2.762", "H 1.528 -2.177 -1.052", "H -0.224 -1.810 -2.795"], "the reactants' complex": ["Ge 1.457 1.543 2.197", "Ge 0.232 1.380 0.097", "Ge 1.600 2.231 -1.730", "Ge -1.872 2.597 0.244", "O -0.182 -2.853 1.797", "O 1.084 -2.248 1.521", "C 1.417 -2.291 0.213", "C 2.772 -1.694 -0.006", "O 0.696 -2.752 -0.650", "F -3.291 -0.957 0.311", "O -1.924 -2.015 -1.332", "O -1.491 -0.120 -3.196", "O -1.750 -0.889 2.515", "H 1.706 3.026 2.546", "H 2.824 0.835 2.116", "H 0.659 0.913 3.360", "H -0.101 -0.095 -0.186", "H 0.876 2.069 -3.087", "H 2.945 1.479 -1.818", "H 1.900 3.731 -1.531", "H -2.739 2.355 -1.010", "H -1.614 4.114 0.361", "H -2.683 2.155 1.481", "H -0.742 -2.055 2.081", "H 3.294 -1.496 0.937", "H 3.358 -2.377 -0.638", "H 2.636 -0.748 -0.554", "H -1.056 -2.295 -0.969", "H -2.678 -1.421 -0.404", "H -1.718 -1.339 -2.033", "H -1.171 -0.469 -4.043", "H -0.812 0.517 -2.921", "H -2.344 -0.795 1.736", "H -1.290 -0.039 2.594"], "saddle 1": ["Ge 1.573 0.849 -1.333", "Ge 0.055 -1.043 -1.598", "Ge 1.287 -2.668 -2.996", "Ge -0.796 -2.798 0.080", "O -0.973 -0.332 0.468", "O -1.652 0.915 1.479", "C -2.320 1.764 0.766", "C -2.928 2.885 1.573", "O -2.455 1.684 -0.465", "F -3.699 3.338 -1.791", "O 2.790 -2.215 0.833", "O 1.088 -0.382 2.046", "O 2.183 2.156 2.202", "H 1.977 1.337 -2.743", "H 0.894 2.012 -0.584", "H 2.853 0.439 -0.583", "H -1.199 -0.594 -2.379", "H 0.373 -3.825 -3.449", "H 2.452 -3.257 -2.173", "H 1.871 -1.966 -4.243", "H -2.328 -2.845 -0.044", "H -0.344 -2.794 1.545", "H -0.199 -4.065 -0.586", "H -3.206 2.688 -1.228", "H -2.738 2.773 2.647", "H -4.012 2.902 1.380", "H -2.500 3.833 1.213", "H 1.934 2.598 1.374", "H 2.732 -2.138 -0.133", "H 2.427 -3.095 1.024", "H 1.743 -0.987 1.628", "H -0.147 -0.350 1.080", "H 1.749 2.677 2.896", "H 1.515 0.505 2.093"], "the products' complex": ["Ge -1.621 1.532 -3.171", "Ge -0.919 0.871 -0.927", "Ge -1.796 2.235 0.900", "Ge 1.863 2.537 -1.246", "O 0.930 1.011 -0.859", "O -0.556 -2.590 1.273", "C -1.154 -1.809 2.015", "C -2.575 -2.026 2.447", "O -0.623 -0.701 2.480", "F 3.492 -1.916 1.392", "O 1.651 0.132 1.631", "O 1.907 -1.197 -2.092", "O 1.820 -2.859 -0.003", "H -0.845 0.731 -4.236", "H -1.365 3.035 -3.393", "H -3.129 1.257 -3.336", "H -1.123 -0.639 -0.698", "H -2.236 3.616 0.372", "H -0.705 2.439 1.968", "H -3.014 1.542 1.540", "H 1.137 3.698 -0.548", "H 1.861 2.691 -2.774", "H 3.262 2.274 -0.675", "H 1.469 0.426 0.704", "H -2.687 -1.817 3.521", "H -3.211 -1.309 1.902", "H -2.900 -3.047 2.215", "H 2.762 -2.370 0.764", "H 2.373 -0.526 1.571", "H 0.311 -0.488 2.114", "H 1.289 -1.393 -2.812", "H 1.566 -0.360 -1.682", "H 0.962 -2.695 0.465", "H 1.804 -2.284 -0.822"], "saddle 2": ["Ge -1.334 -1.528 -1.804", "Ge -1.655 0.638 -0.740", "Ge -3.685 1.746 -1.599", "Ge -2.506 0.362 1.689", "O -0.207 -0.111 1.061", "O 1.343 -0.819 1.483", "C 1.223 -2.125 1.597", "C 2.570 -2.796 1.768", "O 0.166 -2.739 1.546", "F 2.983 2.619 0.262", "O 2.990 0.346 -0.464", "O 1.731 0.315 -2.847", "O 0.744 2.262 1.777", "H 0.102 -2.043 -1.594", "H -2.322 -2.547 -1.201", "H -1.607 -1.423 -3.319", "H -0.492 1.612 -1.021", "H -3.514 2.067 -3.101", "H -4.904 0.819 -1.421", "H -3.950 3.061 -0.835", "H -2.638 -1.124 2.046", "H -3.930 0.930 1.437", "H -1.883 1.184 2.827", "H 0.154 0.806 1.308", "H 3.312 -2.125 2.219", "H 2.923 -3.084 0.764", "H 2.448 -3.703 2.375", "H 2.429 -0.137 0.182", "H 3.002 1.624 -0.075", "H 2.515 0.291 -1.338", "H 1.481 -0.589 -3.095", "H 0.884 0.768 -2.706", "H 0.091 2.950 1.577", "H 1.535 2.494 1.241"]}, "notes_on_the_results": {"doubts": ["By r²SCAN-D4, saddle 2 is lower than saddle 1, so its own lowest path would cross that one.", "The structures' own method gives a barrier 30 kJ/mol lower, so ωB97M-V's own saddle may lie elsewhere."]}, "run_times": ["search by a learned potential (OrbMol-v2) plus a model of solvation, 4 runs (34 atoms): 408 to 776 s each on 32 vCPUs (AMD EPYC).", "convergence of saddles, with the descents to their ends, by B3LYP-D4 in C-PCM water, in PySCF, 3 runs (34 atoms): 2,472 to 3,266 s each on 16 vCPUs (AMD EPYC).", "relaxation of the lowest candidates by B3LYP-D4 in C-PCM water, in PySCF, 2 runs (34 atoms): 985 to 2,052 s each on 16 vCPUs (AMD EPYC).", "vibrations by B3LYP-D4 in C-PCM water, in PySCF, 4 runs (34 atoms): 1,536 to 3,954 s each on 32 vCPUs (AMD EPYC, Intel Xeon).", "def2-TZVPD single points in PySCF, in four functionals in SMD water, and in ωB97M-V also in C-PCM and a vacuum, 5 runs (34 atoms): 1,434 to 2,297 s each on 8 vCPUs (AMD EPYC, Intel Xeon).", "search by a learned potential (OrbMol-v2) plus a model of solvation, 4 runs (14 to 20 atoms): 23 to 1,059 s each on 16 vCPUs (AMD EPYC).", "relaxation of the lowest candidates by B3LYP-D4 in C-PCM water, in PySCF, 2 runs (14 to 15 atoms): 34 to 192 s each on 8 vCPUs (AMD EPYC, Intel Xeon).", "vibrations by B3LYP-D4 in C-PCM water, in PySCF, 4 runs (14 to 20 atoms): 192 to 301 s each on 16 vCPUs (AMD EPYC, Intel Xeon).", "relaxation of the lowest candidates by B3LYP-D4 in C-PCM water, in PySCF, 4 runs (8 to 20 atoms): 30 to 468 s each on 4 vCPUs (AMD EPYC).", "def2-TZVPD single points in PySCF, in four functionals in SMD water, and in ωB97M-V also in C-PCM and a vacuum, 6 runs (8 to 20 atoms): 44 to 441 s each on 4 vCPUs (AMD EPYC).", "search by a learned potential (OrbMol-v2) plus a model of solvation, 2 runs (8 to 9 atoms): 22 to 279 s each on 4 vCPUs (AMD EPYC).", "vibrations by B3LYP-D4 in C-PCM water, in PySCF, 2 runs (8 to 9 atoms): 50 to 58 s each on 4 vCPUs (AMD EPYC)."]}